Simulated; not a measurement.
{"formula": "In2S3", "space_group": "I4_1/amd", "property": "effective masses", "method": {"name": "r²SCAN without spin–orbit coupling or phonons, as the bare bands' conductivity masses, averaged over each edge's carriers at 300 K", "program": "The DFT code and BoltzTraP2 26.3.1", "known_error": "In our tests against HSE06 with spin–orbit coupling, r²SCAN's mean masses were 8% off for the electrons of 12 semiconductors and 13% off for the holes of nine, which were mostly too light."}, "notes": ["A carrier's mass is the harmonic mean over directions.", "The distance to the next band is the least at one k-point, among the states within 0.1 eV of the edge.", "Values are capped at 50 mₑ. A heavier mass is only rough, and the interpolation's noise can make it far too light.", "The calculated cell is nearly 3 copies of a smaller one. That folds the bands, so the next band can be the same one, brought from another wavevector.", "The remaining notes are on the crystal's structure and ground state.", "The gap in r²SCAN is typically 20 to 30% too narrow, by our tests."], "values": {"electron_mass_mₑ": 0.2, "electron_masses_by_direction_mₑ": {"in the ab plane": 0.19, "along c": 0.22}, "electron_density_of_states_mass_mₑ": 0.19, "effective_density_of_conduction_states_at_300_K_per_cm3": 2.1e+18, "distance_to_the_next_conduction_band_eV": 0.47, "hole_mass_mₑ": 1.6, "hole_masses_by_direction_mₑ": {"in the ab plane": 1.1, "along c": "over 50"}, "hole_density_of_states_mass_mₑ": 4.7, "effective_density_of_valence_states_at_300_K_per_cm3": 2.6e+20, "distance_to_the_next_valence_band_eV": 0.0}, "structure": {"origin_choice": 2, "cell": {"a": 7.678, "c": 32.653}, "sites": [["In", "8c", 0, 0, 0], ["In", "8e", 0, 0.25, 0.2045], ["In", "16h", 0, 0.018, 0.6679], ["S", "16h", 0, 0.0066, 0.7493], ["S", "16h", 0, 0.0118, 0.0778], ["S", "16h", 0, 0.0217, 0.4129]], "relaxed_in": "r²SCAN", "starting_structure": "a measured one from the Crystallography Open Database"}, "ground_state": {"method": "r²SCAN", "program": "dft", "energy_above_hull_meV_per_atom": 0, "magnetic_order": "none"}, "notes_on_the_results": {"notes": ["Holes: 1.06 mₑ in the ab plane and over 590 along c, with a harmonic mean of 1.58. Their density-of-states mass, with all bands and valleys, is 4.71 mₑ. At the edge's own wavevector, the next band lies 0.17 eV lower. Among the states within 0.1 eV of the edge, that vertical distance falls to zero."]}, "run_times": {"this_property": ["r²SCAN single point with band energies, 6 runs (40 atoms, 9 k-points): from 13 s (bands at 12 k-points) to 2.1 min (bands at 320 k-points) on 16 vCPUs (AMD EPYC), summing to 7.2 min.", "r²SCAN single point with band energies (40 atoms, 9 k-points, bands at 1 k-point): 17 s on 4 vCPUs (AMD EPYC).", "BoltzTraP2, band interpolation and Boltzmann transport (40 atoms, 13 bands, 358 irreducible k-points): 7 s on 4 vCPUs (AMD EPYC).", "Together these used 2.0 vCPU-hours."]}}